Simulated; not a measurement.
{"formula": "C6H4ClIO", "space_group": "P2_1/c", "property": "relaxed structure and formation energy", "method": {"name": "r²SCAN+rVV10", "program": "dft", "known_error": "On molecular and organic crystals with hydrogen in our tests, none with a Hubbard U, it put 14 formation energies 0.1 eV per atom below their measured enthalpies, and made volumes 5% too small, on average."}, "notes": ["The values with spin–orbit coupling rest on a further run, with no atom moved. All the others leave it out.", "The hull is built from a list of measured and predicted phases of these elements, in the same method. Most of those were relaxed by a learned potential and then loosely by DFT, which in a few left the potential's cell as it was.", "The formation energy leaves out zero-point energy, which matters with so much hydrogen.", "The cohesive energy is relative to free atoms, and not to free molecules.", "An organic compound can lie far above the hull and still keep, since its bonds change only over high barriers.", "The groups are judged by their atoms' distances, and leave out bonds to metals.", "A label such as C1 counts that element's sites, in the structure's order.", "The formation energy is relative to graphite, H₂ molecules, O₂ molecules, solid I₂ and Cl₂ molecules.", "Our list of phases has no other structure of this formula, so none was compared.", "In a crystal of molecules, the gap in r²SCAN+rVV10 was typically 35 to 45% narrower than by G₀W₀ in our tests."], "structure": {"cell": {"a": 11.104, "b": 4.177, "c": 15.794, "beta": 107.08}, "sites": [["C", "4e", 0.1416, 0.1134, 0.1397], ["C", "4e", 0.1628, 0.5096, 0.7246], ["C", "4e", 0.2298, 0.0605, 0.0942], ["C", "4e", 0.2704, 0.6862, 0.7648], ["C", "4e", 0.339, 0.6134, 0.6344], ["C", "4e", 0.3578, 0.737, 0.7191], ["H", "4e", 0.0207, 0.2183, 0.2469], ["H", "4e", 0.0566, 0.2482, 0.1089], ["H", "4e", 0.286, 0.7199, 0.3311], ["H", "4e", 0.4422, 0.6264, 0.2495], ["O", "4e", 0.0764, 0.0336, 0.2707], ["I", "4e", 0.1889, 0.2403, 0.9653], ["Cl", "4e", 0.454, 0.6785, 0.5825]], "relaxed_in": "r²SCAN+rVV10", "before_relaxation": {"source": "a measured one from the Crystallography Open Database", "space_group": "P2_1/c", "cell": {"a": 11.26, "b": 4.321, "c": 15.88, "beta": 106.74}, "sites": [["C", "4e", 0.1424, 0.111, 0.1383], ["C", "4e", 0.1621, 0.5103, 0.7215], ["C", "4e", 0.2302, 0.063, 0.0938], ["C", "4e", 0.2672, 0.6781, 0.7611], ["C", "4e", 0.3367, 0.6029, 0.6338], ["C", "4e", 0.3543, 0.7251, 0.7166], ["H", "4e", 0.0236, 0.1546, 0.2417], ["H", "4e", 0.071, 0.2239, 0.1122], ["H", "4e", 0.2794, 0.7412, 0.3173], ["H", "4e", 0.4252, 0.6601, 0.2426], ["O", "4e", 0.0757, 0.0274, 0.2671], ["I", "4e", 0.1914, 0.2427, 0.9665], ["Cl", "4e", 0.4502, 0.6648, 0.5829]]}}, "values": {"formation_energy_eV_per_atom": -0.134, "energy_above_hull_meV_per_atom": 264, "cohesive_energy_eV_per_atom": 4.84, "band_gap_eV": 3.5, "gap_is_direct": false, "least_direct_gap_eV": 3.53, "density_g_per_cm3": 2.41, "volume_Å3_per_atom": 13.47, "magnetic_order": "none", "formation_energy_with_spin_orbit_eV_per_atom": -0.132, "band_gap_with_spin_orbit_eV": 3.47, "least_direct_gap_with_spin_orbit_eV": 3.49, "covalent_groups_of_non_metals_per_formula_unit": {"C6H4ClIO": 1}, "dimensions_of_bonding": 0, "is_polar": false, "nearest_neighbours_Å": {"H–O": 0.99, "C–H": 1.08, "C–C": 1.38, "C–O": 1.38, "C–Cl": 1.73, "C–I": 2.09}, "neighbours": {"C1, C4 and C6": "1 H at 1.08 Å and 2 C at 1.38 to 1.39 Å (C–C–C 119 to 121°)", "C2": "1 O at 1.38 Å and 2 C at 1.39 Å", "C3": "2 C at 1.39 and 1.40 Å (120° apart) and 1 I at 2.09 Å", "C5": "2 C at 1.39 and 1.40 Å (120° apart) and 1 Cl at 1.73 Å", "H1": "1 O at 0.99 Å, facing 1 O at 1.67 Å (O–H···O 167°)", "H2, H3 and H4": "1 C at 1.08 Å", "O": "1 H at 0.99 Å and 1 C at 1.38 Å", "I": "1 C at 2.09 Å", "Cl": "1 C at 1.73 Å"}, "lowest_mixture_of_other_formulas": [{"formula": "C", "share_of_atoms": 0.442}, {"formula": "(H3O)Cl", "space_group": "R3m", "share_of_atoms": 0.385, "formation_energy_eV_per_atom": -0.969, "structure_is_from": "the Materials Project"}, {"formula": "CH4", "space_group": "I-43m", "share_of_atoms": 0.096, "formation_energy_eV_per_atom": -0.258, "structure_is_from": "the Materials Project"}, {"formula": "I2", "share_of_atoms": 0.077}], "energy_above_that_mixture_meV_per_atom": 264}, "measured": ["Measured at an unlisted temperature: a = 11.260 Å, b = 4.321 Å, c = 15.880 Å and β = 106.74° (Mukherjee and Desiraju, IUCrJ, 2013; COD 1513586). The relaxed volume is 5.4% smaller. In the measured cell, the relaxed fractional coordinates put every atom but H within 0.08 Å of its measured place, and every H within 0.30 Å. A measured place of H is often rough, above all where it was found with X-rays, which hardly see H and put it too near the atom that it is bonded to.", "Measured: volume 13.91 Å³/atom (150 K, diffraction).", "Measured: volume 14.06 Å³/atom (200 K, diffraction)."], "notes_on_the_results": {"notes": ["DFT reaches this structure both by itself and after a learned potential has taken the relaxation's first steps. No distortion of lower symmetry was looked for, except any that an order of spins or orbitals brings, so the crystal may be unstable against one.", "Its volume ends 5% smaller than in the measured structure from which it began. The calculation leaves out thermal and zero-point expansion.", "The strongest bonds, judged by their lengths, form separate C₆H₄OICl groups, and the shortest contact between those is H–O at 1.67 Å. Between atoms other than H it is O–O at 2.65 Å.", "The relaxed crystal is itself among the listed phases, and the Materials Project or the COD lists a sample in its space group.", "No moments survive from a start with parallel spins.", "The band gap is indirect, from the zone-boundary point k = (0.5, 0, 0) to Γ. At their nearest, the two edges' k-points lie 0.30 Å⁻¹ apart. The least direct gap lies at Γ. Here k is in the reciprocal axes of the conventional cell."]}, "run_times": {"relaxation_and_ground_state": ["The learned potential PET-MAD, first guess at the structure, which DFT may not use (52 atoms): 28 s on 4 vCPUs (AMD EPYC).", "r²SCAN+rVV10 single point, 3 runs (52 atoms): from 34 s (15 k-points) to 52 s (16 k-points, spin-polarised) on 16 vCPUs, summing to 2.0 min.", "r²SCAN+rVV10 relaxation, 4 runs (52 atoms): from 62 s (60 k-points, 2 steps) to 9.9 min (16 k-points, 21 steps) on 16 vCPUs (Intel Xeon), summing to 14 min.", "r²SCAN+rVV10 single point with band energies, 3 runs (52 atoms, 16 k-points): from 32 s (bands at 10 k-points) to 49 s (bands at 44 k-points) on 16 vCPUs (AMD EPYC), summing to 1.9 min.", "r²SCAN+rVV10+SOC single point with band energies (52 atoms, 15 k-points, bands at 13 k-points): 4.0 min on 16 vCPUs (Intel Xeon).", "Together these used 6.0 vCPU-hours."]}}